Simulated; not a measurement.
{"formula": "Pt5ZnP", "space_group": "P4/mmm", "property": "Bader charges", "method": {"name": "r²SCAN, with Bader's analysis of the density", "program": "our DFT code", "known_error": "In our tests on over 100 crystals, our DFT code's and VASP's mean charges of an element differed by 0.01 e in the median, and by about 0.3 e at most, in perchlorates, where our DFT code's match a calculation with all the electrons."}, "notes": ["Sites are numbered by element in the order of the structure's list, and are given only where an element's atoms differ by 0.05 e or more.", "A Bader charge is not an oxidation state: in a salt it's usually smaller, and in an alloy it also counts how the atoms share the space.", "Our own script averages the atoms' charges, and gives any maximum of the density on a bond between two like atoms of a non-metal or metalloid to those atoms.", "Electrons between the atoms, as in an electride, count as an atom's unless the density has a maximum there.", "The values leave out spin–orbit coupling."], "values": {"mean_charges_e": {"Pt": -0.23, "Zn": 0.84, "P": 0.33}, "charges_of_unlike_sites_e": {"Pt1": -0.35, "Pt2": -0.2}, "mean_basin_volumes_Å3": {"Pt": 16.9, "Zn": 9.9, "P": 10.7}}, "structure": {"cell": {"a": 3.888, "c": 6.944}, "sites": [["Pt", "1a", 0, 0, 0], ["Pt", "4i", 0, 0.5, 0.2908], ["Zn", "1c", 0.5, 0.5, 0], ["P", "1b", 0, 0, 0.5]], "relaxed_in": "r²SCAN", "starting_structure": "a calculated one from the Materials Project"}, "ground_state": {"method": "r²SCAN", "program": "our DFT code", "energy_above_hull_meV_per_atom": 0, "magnetic_order": "none"}, "run_times": {"this_property": ["Our DFT code, r²SCAN single point with Bader charges (7 atoms, 810 k-points): 12 s on 4 vCPUs (AMD EPYC)."]}}